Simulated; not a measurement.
{"material": "amorphous SiO₂/largely crystalline HfO₂ with an oxide layer of 50% Eu and 50% Zr", "family": "dipole layers between amorphous silica and largely crystalline hafnia", "design": {"dopant": "Zr", "codopant": "Eu", "share": 50}, "added_cations_1e14_per_cm2": {"Eu": 3.63, "Zr": 3.63}, "method": "Learned potentials made this structure. NEP89 quenched the two films, and PET-MAD relaxed them, and then, with every mass set to 25 u, melted the middle of the stack at 5000 K, held it at 3200 K for 4.5 ps, cooled it to 1400 K in 9 ps and then to 100 K, and relaxed it. r²SCAN in VASP at 420 eV (PAW, Γ point, dipole correction) then relaxed it for up to 12 steps, towards 0.12 eV/Å. Atoms tagged 0 stayed where the potentials put them, and those tagged 2 moved as one body. A threshold shift is the vacuum step of a blank, which is the same stack with a layer of HfO₂, less this stack's. The learned potential is poor for open 4f shells, so it melted Y in place of Eu, and only the DFT relaxation tells the two apart. There Eu is trivalent, with its 4f electrons held in the core, so their levels are left out of the gap. Our DFT code has no PAW file of Eu, Gd or Yb with 4f in the core, so VASP calculated these cells. The undoped ones are our DFT code's.", "check_against_measurements": "This method missed its check: for six elements, differences between mean shifts were 0.32 V off, where 0.25 was allowed and predicting no change gives 0.44. That supports a large change's direction, and not its size. The other quantities are unchecked. No measured shift was compared for Eu. No measured shift was compared for Zr.", "limits": "There is no silicon channel, gate metal or fixed charge, and the layer was put at the interface by hand. The potentials have no explicit long-range electrostatics. PET-MAD's energies favour large dipoles more than r²SCAN's do, so it probably exaggerates differences between layers. The slab's free faces can set its gap. The melt's height is fixed by an assumed volume for each oxide, which the added thickness mostly repeats.", "note": "This is one small glass. Its step scatters from glass to glass by 0.6 to 1.2 V, depending on the layer, so only the mean of many is a prediction. A state's shares are of its weight inside VASP's PAW spheres, and another division would give other shares.", "zero_of_the_shifts": "The blank only adds HfO₂ to HfO₂, which should shift nothing, yet its vacuum step lies 0.26 ± 0.05 V from that of the stack with no layer, for an unknown cause. So the zero of these shifts is unsure by about that much, and those from the blank were mostly more negative than the measured ones.", "threshold_shift_of_all_cells_V": {"mean": -0.274, "standard_error": 0.07, "cells": 127, "mean_from_the_stack_with_no_layer": -0.013}, "r2SCAN": {"vacuum_step_hafnia_less_silica_eV": -1.032, "slab_gap_eV": 3.903, "highest_filled_state_shares": {"O": 0.82, "Si": 0.0, "Hf": 0.04, "Zr": 0.0, "Eu": 0.14}, "lowest_empty_state_shares": {"O": 0.11, "Si": 0.01, "Hf": 0.15, "Zr": 0.71, "Eu": 0.03}, "threshold_shift_V": -1.354, "largest_force_left_eV_per_angstrom": 0.176, "dopants": {"Eu": {"effective_coordination_number": 5.91, "oxygen_bond_angstrom": 2.334, "share_of_its_oxygens_on_Si": 0.26, "share_of_its_oxygens_on_Hf": 0.87}, "Zr": {"effective_coordination_number": 4.71, "oxygen_bond_angstrom": 2.056, "share_of_its_oxygens_on_Si": 0.33, "share_of_its_oxygens_on_Hf": 0.61}}, "Si_O_Si_bridges": 42, "oxygens_on_one_Si": 12, "O_O_bonds": 0}, "structure_from_the_learned_potentials": {"cell_angstrom": [10.5, 10.5, 29.0], "elements": "O Si Si Si O O O Si O O O Si Si O Si O Si Si Si O Si O O Si O O O Si Si O O O O O Si O O Si O O Si O O O O Si O O Si O O O O Si O Si O O O Si Si O O Si O O O O O O O O Hf O O Hf O O O O Hf O O Hf Hf O Hf O O O Hf O Hf O O O O O Hf O Hf O O O Hf O O Hf O O Hf Hf O O Hf O O O O Hf Hf O O O O Hf O Hf O O Hf O O O Hf O O O Hf O Hf O O Hf O O O Zr O Zr Zr O Eu O O Eu Zr O O O O Eu O O O Eu", "tags": "1110001111100100011011100101100111000101100000110010101100000111001000012121221112122112221111122121211122121111212222112211112222121122222211211111111111111111111111", "positions_angstrom": [[2.264, 3.13, 11.819], [2.902, 4.498, 11.164], [6.777, 6.888, 9.025], [1.159, 3.825, 5.896], [6.919, 7.622, 5.912], [6.469, 1.469, 6.133], [9.988, 4.376, 9.875], [1.789, 2.761, 13.322], [9.844, 8.352, 11.435], [6.223, 1.73, 15.882], [3.809, 0.326, 11.097], [8.874, 3.632, 6.221], [10.361, 4.846, 8.396], [7.005, 0.024, 18.081], [3.841, 4.795, 5.7], [1.033, 4.197, 7.482], [7.846, 0.888, 6.81], [7.58, 1.215, 9.94], [3.428, 9.613, 10.104], [4.77, 3.497, 5.301], [8.361, 4.395, 10.313], [0.001, 0.477, 10.56], [2.738, 1.506, 16.248], [8.081, 8.376, 6.795], [1.217, 0.791, 8.132], [0.293, 3.217, 13.706], [1.856, 8.238, 7.313], [5.327, 0.592, 11.602], [0.766, 10.292, 9.341], [8.982, 2.022, 6.515], [10.392, 9.069, 8.765], [8.614, 5.168, 11.709], [4.06, 8.248, 10.704], [6.412, 7.39, 10.524], [2.26, 1.358, 7.03], [3.602, 4.779, 7.299], [3.718, 9.927, 8.523], [9.605, 9.995, 11.572], [2.317, 4.683, 5.107], [7.938, 2.822, 10.17], [4.656, 5.746, 13.558], [7.567, 8.204, 8.355], [1.594, 2.268, 5.881], [10.159, 4.002, 5.27], [4.715, 6.122, 5.378], [6.066, 3.047, 6.184], [3.992, 5.064, 12.251], [1.675, 9.611, 15.288], [0.318, 7.854, 7.789], [0.245, 6.421, 8.562], [1.866, 9.41, 10.134], [8.157, 9.908, 6.254], [8.069, 5.655, 15.785], [4.162, 3.597, 8.241], [9.873, 10.421, 13.098], [5.401, 8.036, 11.588], [7.372, 3.883, 5.659], [3.384, 2.216, 7.842], [7.768, 0.681, 8.396], [3.17, 9.232, 7.147], [5.41, 7.195, 6.388], [3.747, 4.054, 9.783], [7.505, 5.454, 9.371], [2.596, 0.421, 14.976], [5.585, 6.609, 7.903], [2.811, 0.039, 6.253], [5.996, 1.102, 10.223], [9.612, 7.793, 6.668], [8.996, 4.578, 7.544], [4.389, 8.449, 6.456], [5.712, 3.369, 7.756], [5.847, 9.529, 12.122], [4.262, 0.05, 23.464], [10.487, 6.004, 13.522], [5.734, 0.051, 22.079], [2.989, 10.481, 19.732], [2.969, 8.808, 23.836], [8.254, 7.05, 21.885], [8.986, 8.198, 14.45], [4.695, 3.693, 16.724], [7.993, 7.684, 16.025], [8.258, 3.55, 21.886], [6.106, 8.445, 15.747], [4.262, 3.551, 23.467], [6.846, 5.304, 22.371], [6.967, 8.814, 20.22], [8.135, 0.073, 19.769], [5.729, 7.052, 22.077], [0.163, 1.8, 23.887], [0.162, 8.802, 23.89], [4.603, 1.462, 17.072], [1.867, 1.716, 20.179], [8.199, 3.463, 19.586], [4.362, 8.899, 19.901], [1.904, 7.059, 18.022], [3.009, 0.052, 21.878], [5.41, 8.8, 23.892], [7.334, 7.505, 18.038], [9.514, 3.55, 23.467], [1.843, 5.366, 20.158], [1.596, 5.305, 22.365], [9.235, 1.367, 18.691], [1.567, 10.294, 18.27], [2.279, 3.79, 17.933], [1.599, 1.803, 22.364], [0.478, 7.054, 22.074], [4.473, 7.351, 17.821], [6.849, 1.801, 22.372], [4.091, 10.284, 14.823], [4.337, 9.995, 17.453], [5.755, 8.818, 18.397], [8.27, 7.165, 19.763], [5.734, 3.552, 22.08], [7.519, 5.288, 20.124], [1.598, 8.803, 22.362], [0.483, 0.053, 22.073], [0.16, 5.302, 23.89], [5.407, 5.302, 23.893], [9.483, 9.02, 19.727], [0.816, 5.251, 18.433], [9.512, 7.052, 23.467], [8.26, 0.045, 21.886], [8.408, 3.114, 15.33], [0.766, 4.893, 16.237], [10.079, 3.762, 18.922], [10.045, 9.826, 14.991], [3.007, 3.553, 21.883], [9.517, 0.049, 23.466], [8.22, 5.304, 23.84], [8.223, 1.803, 23.842], [0.492, 8.564, 18.468], [2.967, 5.307, 23.836], [4.255, 1.609, 19.023], [7.353, 3.305, 17.785], [6.847, 8.802, 22.37], [3.002, 7.061, 21.881], [0.481, 3.554, 22.074], [2.97, 1.804, 23.835], [4.259, 7.053, 23.465], [5.41, 1.801, 23.893], [3.353, 7.051, 19.657], [8.111, 10.416, 15.463], [8.22, 8.801, 23.843], [6.696, 4.018, 15.88], [1.695, 5.597, 11.055], [7.176, 1.838, 20.307], [9.941, 6.645, 18.854], [2.976, 4.483, 16.009], [5.762, 4.835, 14.294], [9.877, 4.605, 14.802], [8.273, 1.442, 16.743], [1.803, 8.714, 20.228], [3.578, 3.64, 19.782], [8.168, 0.132, 11.021], [2.765, 3.576, 14.367], [0.861, 1.863, 18.041], [10.345, 6.348, 11.649], [10.227, 1.12, 16.239], [3.651, 6.178, 14.867], [2.046, 1.196, 13.672], [9.78, 8.643, 16.849], [6.253, 10.434, 14.348], [4.504, 5.515, 19.861], [5.64, 1.428, 12.895], [5.219, 7.181, 12.959], [3.853, 8.256, 15.947]]}, "structure_after_r2SCAN": {"cell_angstrom": [10.5, 10.5, 29.0], "elements": "O Si Si Si O O O Si O O O Si Si O Si O Si Si Si O Si O O Si O O O Si Si O O O O O Si O O Si O O Si O O O O Si O O Si O O O O Si O Si O O O Si Si O O Si O O O O O O O O Hf O O Hf O O O O Hf O O Hf Hf O Hf O O O Hf O Hf O O O O O Hf O Hf O O O Hf O O Hf O O Hf Hf O O Hf O O O O Hf Hf O O O O Hf O Hf O O Hf O O O Hf O O O Hf O Hf O O Hf O O O Zr O Zr Zr O Eu O O Eu Zr O O O O Eu O O O Eu", "tags": "1110001111100100011011100101100111000101100000110010101100000111001000012121221112122112221111122121211122121111212222112211112222121122222211211111111111111111111111", "positions_angstrom": [[2.237, 3.241, 11.587], [2.888, 4.638, 11.038], [6.775, 6.894, 9.017], [1.159, 3.825, 5.896], [6.919, 7.622, 5.912], [6.469, 1.469, 6.133], [10.004, 4.356, 9.867], [1.753, 2.892, 13.086], [9.782, 8.486, 11.364], [6.303, 1.902, 15.622], [3.76, 0.425, 11.04], [8.874, 3.632, 6.221], [10.361, 4.846, 8.396], [6.886, 0.246, 17.842], [3.841, 4.795, 5.7], [1.033, 4.197, 7.482], [7.846, 0.888, 6.81], [7.534, 1.289, 9.906], [3.366, 9.682, 10.098], [4.77, 3.497, 5.301], [8.397, 4.426, 10.342], [-0.144, 0.582, 10.439], [2.702, 1.751, 16.041], [8.081, 8.376, 6.795], [1.217, 0.791, 8.132], [0.265, 3.408, 13.421], [1.856, 8.238, 7.313], [5.285, 0.706, 11.497], [0.702, 10.335, 9.324], [8.982, 2.022, 6.515], [10.392, 9.069, 8.765], [8.683, 5.223, 11.731], [3.957, 8.298, 10.691], [6.33, 7.4, 10.484], [2.26, 1.358, 7.03], [3.602, 4.779, 7.299], [3.718, 9.927, 8.523], [9.525, 10.114, 11.511], [2.317, 4.683, 5.107], [7.927, 2.875, 10.18], [4.607, 5.879, 13.436], [7.567, 8.204, 8.355], [1.594, 2.268, 5.881], [10.159, 4.002, 5.27], [4.715, 6.122, 5.378], [6.066, 3.047, 6.184], [3.967, 5.243, 12.105], [1.677, 9.79, 15.088], [0.318, 7.854, 7.789], [0.245, 6.421, 8.562], [1.801, 9.531, 10.184], [8.157, 9.908, 6.254], [8.056, 5.79, 15.469], [4.162, 3.597, 8.241], [9.892, 10.604, 12.991], [5.335, 8.113, 11.506], [7.372, 3.883, 5.659], [3.384, 2.216, 7.842], [7.768, 0.681, 8.396], [3.17, 9.232, 7.147], [5.41, 7.195, 6.388], [3.789, 4.147, 9.733], [7.561, 5.506, 9.401], [2.578, 0.626, 14.801], [5.585, 6.609, 7.903], [2.811, 0.039, 6.253], [5.933, 1.22, 10.109], [9.612, 7.793, 6.668], [8.996, 4.578, 7.544], [4.389, 8.449, 6.456], [5.712, 3.369, 7.756], [5.804, 9.618, 11.936], [4.342, 0.231, 23.132], [10.514, 6.328, 13.454], [5.815, 0.232, 21.747], [3.072, 10.602, 19.353], [3.05, 8.989, 23.504], [8.335, 7.23, 21.552], [8.501, 8.592, 14.099], [4.715, 3.73, 16.49], [7.941, 7.782, 15.758], [8.338, 3.731, 21.554], [6.031, 8.619, 15.71], [4.343, 3.732, 23.134], [6.927, 5.484, 22.038], [7.019, 8.985, 19.913], [8.093, 0.271, 19.457], [5.81, 7.233, 21.744], [0.244, 1.981, 23.555], [0.243, 8.983, 23.557], [4.655, 1.494, 16.736], [1.961, 1.85, 19.864], [8.255, 3.657, 19.311], [4.419, 9.029, 19.661], [1.956, 7.25, 17.62], [3.089, 0.233, 21.546], [5.49, 8.98, 23.56], [7.381, 7.663, 17.765], [9.595, 3.731, 23.135], [1.928, 5.589, 19.836], [1.676, 5.486, 22.033], [9.21, 1.607, 18.422], [1.563, 10.438, 17.962], [2.326, 4.01, 17.699], [1.68, 1.984, 22.031], [0.559, 7.235, 21.742], [4.515, 7.448, 17.619], [6.93, 1.982, 22.04], [4.134, 10.577, 14.809], [4.183, 10.1, 17.356], [5.775, 8.95, 18.109], [8.331, 7.357, 19.465], [5.815, 3.733, 21.748], [7.589, 5.483, 19.819], [1.679, 8.984, 22.03], [0.564, 0.234, 21.741], [0.241, 5.483, 23.557], [5.488, 5.483, 23.56], [9.47, 9.267, 19.272], [0.869, 5.458, 18.139], [9.592, 7.232, 23.134], [8.341, 0.226, 21.554], [8.433, 3.269, 15.09], [0.749, 4.962, 15.994], [10.119, 4.005, 18.655], [9.998, 9.974, 14.857], [3.087, 3.734, 21.55], [9.597, 0.23, 23.134], [8.301, 5.484, 23.508], [8.304, 1.984, 23.509], [0.539, 8.724, 18.158], [3.047, 5.488, 23.504], [4.322, 1.719, 18.668], [7.378, 3.557, 17.526], [6.928, 8.982, 22.038], [3.083, 7.242, 21.548], [0.562, 3.734, 21.742], [3.051, 1.985, 23.503], [4.34, 7.234, 23.133], [5.491, 1.982, 23.56], [3.414, 7.196, 19.394], [8.136, 10.516, 15.495], [8.301, 8.982, 23.51], [6.677, 4.104, 15.644], [1.683, 5.742, 10.946], [7.191, 2.047, 19.997], [10.048, 6.857, 18.661], [2.983, 4.519, 15.778], [5.725, 4.951, 14.114], [9.85, 4.767, 14.562], [8.301, 1.682, 16.506], [1.835, 8.848, 19.879], [3.762, 3.783, 19.455], [8.062, 0.22, 11.032], [2.76, 3.705, 14.082], [0.91, 2.077, 17.786], [10.351, 6.511, 11.57], [10.248, 1.248, 15.947], [3.589, 6.26, 14.716], [2.027, 1.334, 13.462], [9.861, 8.568, 16.423], [6.41, 10.361, 14.142], [4.625, 5.728, 19.646], [5.654, 1.5, 12.794], [5.18, 7.342, 12.927], [3.637, 8.364, 15.833]]}, "run_times": ["melt and quench of 2 cells with the learned potential PET-MAD, 64 runs (166 atoms): 3,130 to 5,239 s each on 4 vCPUs (AMD EPYC, Intel Xeon).", "r²SCAN relaxation in VASP, 128 runs (166 atoms): 823 to 12,157 s each on 16 vCPUs (AMD EPYC, Intel Xeon).", "HSE06 single point in VASP, 4 runs (166 atoms): 1,653 to 2,322 s each on 16 vCPUs (AMD EPYC, Intel Xeon)."]}